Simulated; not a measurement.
{"material": "amorphous SiO₂/largely crystalline HfO₂ with an oxide layer of 50% In and 50% Nb", "family": "dipole layers between amorphous silica and largely crystalline hafnia", "design": {"dopant": "Nb", "codopant": "In", "share": 50}, "added_cations_1e14_per_cm2": {"In": 3.63, "Nb": 3.63}, "method": "Learned potentials made this structure. NEP89 quenched the two films, and PET-MAD relaxed them, and then, with every mass set to 25 u, melted the middle of the stack at 5000 K, held it at 3200 K for 4.5 ps, cooled it to 1400 K in 9 ps and then to 100 K, and relaxed it. r²SCAN at 500 eV (PAW, Γ point, dipole correction) then relaxed it for up to 12 steps, towards 0.12 eV/Å. Atoms tagged 0 stayed where the potentials put them, and those tagged 2 moved as one body. The undoped stacks' and crystalline oxides' values were calculated beforehand in the DFT code, with the same PAW files. A threshold shift is the vacuum step of a blank, which is the same stack with a layer of HfO₂, less this stack's.", "check_against_measurements": "This method missed its check: for six elements, differences between mean shifts were 0.32 V off, where 0.25 was allowed and predicting no change gives 0.44. That supports a large change's direction, and not its size. The other quantities are unchecked. No measured shift was compared for In. No measured shift was compared for Nb.", "limits": "There is no silicon channel, gate metal or fixed charge, and the layer was put at the interface by hand. The potentials have no explicit long-range electrostatics. PET-MAD's energies favour large dipoles more than r²SCAN's do, so it probably exaggerates differences between layers. The slab's free faces can set its gap. The melt's height is fixed by an assumed volume for each oxide, which the added thickness mostly repeats.", "note": "This is one small glass. Its step scatters from glass to glass by 0.6 to 1.2 V, depending on the layer, so only the mean of many is a prediction. A state's shares are as the DFT code divides it among the atoms, and another division would give other shares.", "zero_of_the_shifts": "The blank only adds HfO₂ to HfO₂, which should shift nothing, yet its vacuum step lies 0.26 ± 0.05 V from that of the stack with no layer, for an unknown cause. So the zero of these shifts is unsure by about that much, and those from the blank were mostly more negative than the measured ones. This layer's mean shift is negative from the blank and positive from the stack with no layer, so the calculation doesn't show which way it moves a threshold.", "threshold_shift_of_all_cells_V": {"mean": -0.036, "standard_error": 0.068, "cells": 126, "mean_from_the_stack_with_no_layer": 0.229}, "r2SCAN": {"vacuum_step_hafnia_less_silica_eV": -2.229, "slab_gap_eV": 3.217, "highest_filled_state_shares": {"O": 0.94, "Si": 0.02, "Hf": 0.01, "Nb": 0.0, "In": 0.02}, "lowest_empty_state_shares": {"O": 0.51, "Si": 0.01, "Hf": 0.04, "Nb": 0.09, "In": 0.36}, "threshold_shift_V": 0.23, "largest_force_left_eV_per_angstrom": 0.052, "dopants": {"In": {"effective_coordination_number": 4.65, "oxygen_bond_angstrom": 2.109, "share_of_its_oxygens_on_Si": 0.18, "share_of_its_oxygens_on_Hf": 0.59}, "Nb": {"effective_coordination_number": 4.8, "oxygen_bond_angstrom": 1.926, "share_of_its_oxygens_on_Si": 0.1, "share_of_its_oxygens_on_Hf": 0.65}}, "Si_O_Si_bridges": 45, "oxygens_on_one_Si": 6, "O_O_bonds": 0}, "HSE06_on_that_structure": {"vacuum_step_hafnia_less_silica_eV": -2.354, "slab_gap_eV": 4.288}, "structure_from_the_learned_potentials": {"cell_angstrom": [10.5, 10.5, 29.0], "elements": "O O O O Si O O Si O O O Si O O Si O O Si O O O O O O O O O O Si O Si O Si O O Si O Si O O O O Si O Si O O Si O O Si Si Si O O Si O O O O O Si Si O Si Si O Si Si Si O O O O O O O O O O O Hf Hf O Hf Hf O O O O O O O O O O O O O Hf O Hf O Hf O O O Hf O O O O Hf O O O O O Hf O Hf O Hf Hf Hf Hf Hf Hf Hf Hf O O O Hf Hf O O Hf O O O Hf O Hf O O O Nb O O Nb O O In O O O Nb O O O In O O O In In Nb", "tags": "101111010100111100110011010010011000100010010101010101110000000101001001112111112221212111222121222222121211122211112212112111112122122222221112111111111111111111111111", "positions_angstrom": [[0.978, 1.994, 9.754], [8.316, 8.392, 5.363], [5.35, 4.53, 11.878], [1.952, 0.428, 11.777], [1.451, 3.103, 13.178], [0.52, 7.114, 16.097], [6.318, 6.711, 5.184], [3.266, 1.366, 11.747], [1.421, 1.264, 5.438], [6.592, 0.632, 10.237], [6.534, 1.057, 5.863], [5.37, 5.598, 5.876], [4.677, 9.291, 10.2], [4.468, 5.172, 9.495], [9.074, 8.928, 12.607], [0.228, 3.117, 12.073], [9.181, 1.003, 5.504], [1.27, 0.757, 8.735], [7.956, 10.058, 12.327], [9.117, 1.338, 10.818], [0.269, 9.429, 5.639], [5.67, 9.144, 5.671], [8.461, 7.497, 12.112], [3.272, 7.439, 9.017], [2.613, 5.385, 7.479], [6.742, 6.306, 10.448], [7.86, 4.992, 8.04], [8.038, 2.604, 7.221], [5.281, 5.694, 10.815], [3.978, 0.631, 5.639], [2.709, 4.539, 6.095], [9.251, 6.256, 9.886], [3.688, 8.046, 10.474], [3.137, 3.019, 6.392], [5.168, 0.045, 7.936], [8.206, 8.943, 8.263], [1.214, 9.867, 9.532], [0.126, 0.5, 6.022], [1.202, 4.577, 5.502], [2.591, 0.856, 7.808], [1.523, 4.466, 14.082], [9.595, 8.329, 7.684], [6.825, 8.054, 5.945], [4.439, 6.959, 11.388], [2.78, 1.459, 6.307], [4.063, 1.278, 10.313], [8.992, 4.563, 5.701], [8.1, 7.154, 10.57], [10.44, 6.802, 5.71], [4.209, 0.758, 12.962], [10.389, 5.257, 6.183], [1.321, 9.6, 11.13], [3.793, 6.082, 8.32], [10.42, 9.241, 11.779], [9.443, 3.677, 9.826], [7.676, 0.906, 11.456], [3.939, 5.173, 5.207], [8.042, 10.459, 7.697], [7.034, 8.044, 7.574], [0.086, 0.824, 7.634], [4.993, 6.322, 7.276], [9.786, 8.22, 6.069], [7.77, 4.099, 6.69], [8.077, 8.63, 9.833], [9.235, 4.966, 8.91], [5.141, 0.22, 9.605], [6.305, 4.276, 6.032], [5.329, 0.082, 6.313], [10.211, 2.527, 10.651], [7.97, 1.132, 6.586], [10.423, 5.112, 7.818], [2.364, 8.396, 11.315], [2.396, 8.617, 18.138], [7.142, 6.874, 20.103], [5.712, 6.91, 23.762], [9.998, 8.585, 18.196], [4.689, 3.476, 20.147], [7.462, 8.697, 18.419], [2.166, 1.548, 18.121], [4.53, 10.246, 20.098], [8.474, 1.659, 22.0], [1.754, 8.656, 23.388], [4.34, 10.407, 22.289], [5.02, 8.986, 17.788], [9.588, 3.409, 22.289], [5.974, 5.221, 19.569], [5.752, 5.154, 21.806], [7.078, 0.011, 19.983], [9.899, 6.902, 20.184], [1.838, 5.184, 18.024], [8.153, 6.905, 23.814], [2.902, 10.407, 23.813], [3.225, 5.157, 22.0], [4.717, 1.709, 18.268], [0.461, 6.909, 23.76], [9.876, 3.297, 20.01], [5.712, 3.406, 23.764], [0.504, 8.655, 21.803], [2.902, 3.406, 23.816], [1.754, 5.156, 23.388], [8.153, 10.406, 23.812], [7.006, 8.656, 23.389], [8.564, 10.019, 16.53], [1.754, 1.654, 23.388], [1.884, 6.809, 19.843], [0.502, 5.157, 21.802], [9.922, 10.372, 20.189], [0.905, 8.604, 19.697], [4.581, 6.971, 19.824], [3.225, 1.658, 22.0], [8.476, 8.656, 21.999], [8.474, 5.158, 21.998], [8.533, 6.973, 18.637], [7.866, 3.67, 16.674], [5.933, 10.245, 15.044], [1.951, 10.355, 19.89], [8.153, 3.408, 23.816], [5.752, 1.649, 21.806], [3.188, 6.756, 18.177], [0.502, 1.648, 21.804], [1.068, 5.127, 15.931], [9.465, 5.217, 15.189], [7.005, 1.655, 23.39], [5.927, 8.706, 19.732], [3.465, 10.383, 18.338], [0.625, 5.126, 19.681], [0.84, 1.568, 19.751], [3.318, 3.294, 18.452], [4.339, 3.408, 22.292], [6.161, 1.856, 19.668], [2.902, 6.906, 23.814], [5.753, 8.654, 21.806], [6.993, 5.829, 17.793], [9.59, 10.408, 22.287], [7.005, 5.156, 23.39], [3.225, 8.657, 21.999], [0.462, 3.409, 23.758], [4.34, 6.909, 22.289], [5.712, 10.408, 23.762], [0.461, 10.407, 23.76], [7.244, 3.639, 19.504], [8.64, 10.412, 18.591], [2.826, 3.441, 16.409], [9.59, 6.907, 22.287], [7.181, 2.004, 12.511], [4.547, 4.961, 18.014], [3.136, 6.255, 16.105], [10.08, 8.762, 15.972], [5.135, 2.778, 14.871], [0.757, 10.114, 16.084], [7.847, 5.43, 15.94], [8.181, 7.381, 16.272], [1.353, 1.84, 14.168], [6.297, 3.573, 13.284], [3.417, 0.434, 16.105], [0.094, 3.412, 16.799], [7.65, 1.651, 18.206], [4.586, 0.929, 14.798], [2.813, 2.848, 12.239], [9.549, 5.183, 18.278], [6.328, 5.164, 14.772], [1.28, 1.692, 16.168], [1.898, 3.394, 19.897], [10.068, 1.434, 18.16], [9.476, 8.794, 14.164], [4.406, 4.668, 15.781], [6.724, 8.989, 16.437], [8.993, 3.147, 18.107]]}, "structure_after_r2SCAN": {"cell_angstrom": [10.5, 10.5, 29.0], "elements": "O O O O Si O O Si O O O Si O O Si O O Si O O O O O O O O O O Si O Si O Si O O Si O Si O O O O Si O Si O O Si O O Si Si Si O O Si O O O O O Si Si O Si Si O Si Si Si O O O O O O O O O O O Hf Hf O Hf Hf O O O O O O O O O O O O O Hf O Hf O Hf O O O Hf O O O O Hf O O O O O Hf O Hf O Hf Hf Hf Hf Hf Hf Hf Hf O O O Hf Hf O O Hf O O O Hf O Hf O O O Nb O O Nb O O In O O O Nb O O O In O O O In In Nb", "tags": "101111010100111100110011010010011000100010010101010101110000000101001001112111112221212111222121222222121211122211112212112111112122122222221112111111111111111111111111", "positions_angstrom": [[1.007, 2.006, 9.732], [8.316, 8.392, 5.363], [5.346, 4.464, 11.829], [1.936, 0.385, 11.732], [1.463, 3.026, 13.081], [0.57, 6.955, 15.993], [6.318, 6.711, 5.184], [3.267, 1.294, 11.689], [1.421, 1.264, 5.438], [6.614, 0.606, 10.214], [6.534, 1.057, 5.863], [5.37, 5.598, 5.876], [4.733, 9.255, 10.213], [4.444, 5.143, 9.48], [9.092, 8.858, 12.53], [0.225, 3.099, 12.01], [9.181, 1.003, 5.504], [1.27, 0.757, 8.735], [8.005, 10.018, 12.282], [9.17, 1.267, 10.724], [0.269, 9.429, 5.639], [5.67, 9.144, 5.671], [8.414, 7.445, 12.09], [3.298, 7.442, 9.019], [2.613, 5.385, 7.479], [6.729, 6.262, 10.406], [7.86, 4.992, 8.04], [8.038, 2.604, 7.221], [5.273, 5.647, 10.788], [3.978, 0.631, 5.639], [2.709, 4.539, 6.095], [9.253, 6.247, 9.89], [3.73, 8.021, 10.477], [3.137, 3.019, 6.392], [5.168, 0.045, 7.936], [8.206, 8.943, 8.263], [1.23, 9.845, 9.493], [0.126, 0.5, 6.022], [1.202, 4.577, 5.502], [2.591, 0.856, 7.808], [1.596, 4.381, 13.977], [9.595, 8.329, 7.684], [6.825, 8.054, 5.945], [4.456, 6.915, 11.389], [2.78, 1.459, 6.307], [4.064, 1.229, 10.264], [8.992, 4.563, 5.701], [8.072, 7.124, 10.54], [10.44, 6.802, 5.71], [4.231, 0.643, 12.863], [10.389, 5.257, 6.183], [1.333, 9.546, 11.079], [3.793, 6.082, 8.32], [10.425, 9.133, 11.678], [9.416, 3.656, 9.804], [7.738, 0.851, 11.389], [3.939, 5.173, 5.207], [8.042, 10.459, 7.697], [7.034, 8.044, 7.574], [0.086, 0.824, 7.634], [4.993, 6.322, 7.276], [9.786, 8.22, 6.069], [7.77, 4.099, 6.69], [8.06, 8.609, 9.828], [9.235, 4.966, 8.91], [5.163, 0.184, 9.589], [6.305, 4.276, 6.032], [5.329, 0.082, 6.313], [10.212, 2.506, 10.596], [7.97, 1.132, 6.586], [10.423, 5.112, 7.818], [2.403, 8.377, 11.31], [2.431, 8.419, 17.98], [7.186, 6.679, 19.939], [5.755, 6.704, 23.582], [10.033, 8.401, 18.047], [4.734, 3.284, 19.972], [7.494, 8.506, 18.254], [2.217, 1.359, 17.959], [4.56, 10.028, 19.922], [8.518, 1.452, 21.82], [1.798, 8.449, 23.208], [4.384, 10.2, 22.109], [5.061, 8.782, 17.609], [9.632, 3.202, 22.109], [6.018, 5.028, 19.393], [5.796, 4.947, 21.626], [7.109, -0.179, 19.808], [9.942, 6.702, 20.011], [1.875, 4.978, 17.875], [8.197, 6.698, 23.635], [2.945, 10.2, 23.633], [3.269, 4.95, 21.821], [4.765, 1.511, 18.108], [0.504, 6.702, 23.58], [9.913, 3.096, 19.829], [5.755, 3.2, 23.584], [0.547, 8.448, 21.624], [2.946, 3.2, 23.636], [1.797, 4.95, 23.208], [8.196, 10.199, 23.633], [7.05, 8.449, 23.21], [8.611, 9.839, 16.392], [1.798, 1.448, 23.209], [1.923, 6.609, 19.682], [0.546, 4.95, 21.622], [9.965, 10.176, 20.018], [0.954, 8.41, 19.527], [4.62, 6.77, 19.662], [3.268, 1.451, 21.82], [8.52, 8.449, 21.82], [8.517, 4.951, 21.818], [8.574, 6.789, 18.476], [7.909, 3.482, 16.483], [6.037, 10.096, 14.881], [1.991, 10.165, 19.713], [8.196, 3.201, 23.636], [5.796, 1.442, 21.627], [3.223, 6.564, 18.022], [0.545, 1.441, 21.624], [1.091, 4.984, 15.81], [9.515, 5.049, 15.048], [7.048, 1.448, 23.211], [5.961, 8.509, 19.554], [3.504, 10.18, 18.156], [0.658, 4.926, 19.509], [0.877, 1.377, 19.574], [3.361, 3.103, 18.286], [4.383, 3.201, 22.113], [6.206, 1.675, 19.489], [2.946, 6.7, 23.634], [5.796, 8.448, 21.626], [7.04, 5.644, 17.63], [9.634, 10.201, 22.107], [7.048, 4.95, 23.211], [3.268, 8.45, 21.819], [0.505, 3.202, 23.578], [4.384, 6.702, 22.11], [5.756, 10.201, 23.582], [0.504, 10.2, 23.58], [7.281, 3.457, 19.327], [8.67, 10.229, 18.432], [2.867, 3.254, 16.256], [9.634, 6.701, 22.107], [7.312, 1.968, 12.449], [4.591, 4.774, 17.843], [3.155, 6.084, 15.975], [10.149, 8.61, 15.856], [5.204, 2.63, 14.746], [0.84, 9.95, 15.984], [7.898, 5.271, 15.796], [8.259, 7.209, 16.133], [1.302, 1.75, 14.038], [6.359, 3.493, 13.181], [3.493, 0.266, 15.948], [0.124, 3.228, 16.66], [7.687, 1.466, 18.031], [4.686, 0.778, 14.673], [2.836, 2.777, 12.174], [9.582, 4.998, 18.102], [6.363, 5.061, 14.655], [1.325, 1.519, 16.018], [1.939, 3.196, 19.733], [10.106, 1.231, 17.982], [9.539, 8.695, 14.067], [4.412, 4.503, 15.593], [6.779, 8.79, 16.249], [9.035, 2.955, 17.9]]}, "run_times": ["melt and quench of 2 cells with the learned potential PET-MAD, 64 runs (168 atoms): 4,223 to 6,777 s each on 4 vCPUs (AMD EPYC).", "r²SCAN relaxation, 127 runs (168 atoms): 143 to 1,041 s each on 16 vCPUs (AMD EPYC, Intel Xeon).", "HSE06 single point, 4 runs (168 atoms): 606 to 761 s each on 16 vCPUs (AMD EPYC, Intel Xeon)."]}